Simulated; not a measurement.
{"formula": "KMnCl3", "space_group": "Pm-3m", "property": "Bader charges", "method": {"name": "r²SCAN+U (U = 1.7 eV on Mn), with Bader's analysis of the density", "program": "our DFT code", "known_error": "In our tests on over 100 crystals, our DFT code's and VASP's mean charges of an element differed by 0.01 e in the median, and by about 0.3 e at most, in perchlorates, where our DFT code's match a calculation with all the electrons."}, "notes": ["A Bader charge is not an oxidation state: in a salt it's usually smaller, and in an alloy it also counts how the atoms share the space.", "Our own script averages the atoms' charges, and gives any maximum of the density on a bond between two like atoms of a non-metal or metalloid to those atoms.", "The remaining notes are on the crystal's structure and ground state.", "In our tests on five chlorides and bromides, the gap in r²SCAN with a U was up to 1.5 eV too narrow.", "r²SCAN+U can choose the wrong magnetic order, or give one to a crystal that really has none."], "caution": "The crystal's structure or ground state is in some doubt; see the notes after the results.", "values": {"mean_charges_e": {"K": 0.9, "Mn": 1.47, "Cl": -0.79}, "mean_basin_volumes_Å3": {"K": 23.1, "Mn": 10.9, "Cl": 31.0}}, "structure": {"cell": {"a": 5.025}, "sites": [["K", "1a", 0, 0, 0], ["Mn", "1b", 0.5, 0.5, 0.5], ["Cl", "3c", 0, 0.5, 0.5]], "relaxed_in": "r²SCAN+U (U = 1.7 eV on Mn)", "starting_structure": "a calculated one from the Materials Cloud three-dimensional crystals database, as copied in the data set Massive Atomic Diversity"}, "ground_state": {"method": "r²SCAN+U", "program": "our DFT code", "energy_above_hull_meV_per_atom": 22, "magnetic_order": "antiferromagnetic"}, "notes_on_the_results": {"notes": ["The remaining notes are on the crystal's structure and ground state.", "The crystal lies 22 meV per atom above another structure of this formula, one from the Materials Project in space group Pnma."]}, "run_times": {"this_property": ["Our DFT code, r²SCAN+U single point with Bader charges (10 atoms, 6×6×6 k-mesh, spin-polarised): 37 s on 4 vCPUs (Intel Xeon)."]}}